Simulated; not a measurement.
{"formula": "K2NaRhF6", "space_group": "Fm-3m", "property": "electric field gradients and quadrupole couplings", "method": {"name": "r²SCAN", "program": "dft", "known_error": "In our tests on 74 crystals, 83 quadrupole couplings of various elements lay typically 10% from the measured ones, and within 25% four times in five, though small ones can be far off."}, "notes": ["The gradients are for atoms at rest. Vzz is the tensor's principal value of largest size.", "The remaining notes are on the crystal's structure and ground state.", "In our tests on compounds of Rh, Ir, Pd, Pt or Au with oxygen or a halogen, the gap in r²SCAN was typically 30 to 50% narrower than HSE06's, which may itself be too wide."], "structure": {"cell": {"a": 8.329}, "sites": [["K", "8c", 0.25, 0.25, 0.25], ["Na", "4a", 0, 0, 0], ["Rh", "4b", 0.5, 0.5, 0.5], ["F", "24e", 0.2626, 0, 0]], "relaxed_in": "r²SCAN", "starting_structure": "a measured one from the Crystallography Open Database"}, "values": {"sites": {"K": {"Vzz_1e21_V_per_m2": 0.0}, "Na": {"Vzz_1e21_V_per_m2": 0.0}, "Rh": {"Vzz_1e21_V_per_m2": 0.0}, "F": {"Vzz_1e21_V_per_m2": 13.7, "asymmetry": 0.0, "Vzz_axis": "along ⟨100⟩ (along its bonds to Na and Rh)"}}}, "ground_state": {"method": "r²SCAN", "program": "dft", "energy_above_hull_meV_per_atom": 0, "magnetic_order": "none"}, "notes_on_the_results": {"notes": ["Among the atoms of F, Vzz lies along 3 different directions.", "By Löwdin's projections, F's p orbital along the axis of Vzz holds 1.75 electrons, and the two across it 1.97 each on average. These counts move charge from anions to cations, so they compare only between sites with like neighbours, and to about 0.03 electron. In our tests such counts followed large changes of a gradient, but not always those of about 10%."]}, "run_times": {"this_property": ["r²SCAN single point with electric field gradients (10 atoms, 7×7×7 k-mesh): 5 s on 4 vCPUs (AMD EPYC).", "r²SCAN single point (10 atoms, 7×7×7 k-mesh): 6 s on 4 vCPUs (AMD EPYC).", "Together these used 44 vCPU-seconds."]}}